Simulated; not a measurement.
{"formula": "KTlGeSeS2", "space_group": "P-1", "property": "electric field gradients and quadrupole couplings", "method": {"name": "r²SCAN+rVV10", "program": "dft", "known_error": "In our tests on 74 crystals, 83 quadrupole couplings of various elements lay typically 10% from the measured ones, and within 25% four times in five, though small ones can be far off."}, "notes": ["The gradients are for atoms at rest. Vzz is the tensor's principal value of largest size. A coupling is the size of eQVzz/h, for the isotope's tabulated quadrupole moment Q (Stone, IAEA, INDC(NDS)-0833, 2021). A site's number counts its element's sites in the structure's order.", "Spin–orbit coupling is left out, which can move the gradients at and beside Tl. In our tests it moved some heavy elements' by next to nothing, and Bi's in Bi₂Se₃ by over half.", "We haven't compared a gradient at Tl with measurement, so the known error doesn't cover it.", "The remaining notes are on the crystal's structure and ground state.", "The gap in r²SCAN+rVV10 is typically 20 to 30% too narrow, by our tests."], "caution": "Some of these results are doubtful; see the notes after them.", "structure": {"cell": {"a": 6.705, "b": 7.328, "c": 8.501, "alpha": 88.21, "beta": 68.77, "gamma": 61.76}, "sites": [["K", "2i", 0.1039, 0.0669, 0.1862], ["Tl", "2i", 0.2783, 0.3243, 0.6124], ["Ge", "2i", 0.4255, 0.457, 0.1854], ["Se", "2i", 0.449, 0.8853, 0.7639], ["S", "2i", 0.2089, 0.6982, 0.4119], ["S", "2i", 0.2386, 0.5281, -0.0033]], "relaxed_in": "r²SCAN+rVV10", "starting_structure": "a calculated one from the Open Quantum Materials Database"}, "values": {"sites": {"K": {"Vzz_1e21_V_per_m2": 1.49, "asymmetry": 0.1, "Vzz_axis": "at 54° to its shortest bond (to S)", "isotope": "39K", "quadrupole_coupling_size_MHz": 2.18, "highest_NQR_line_MHz": 1.09}, "Tl": {"Vzz_1e21_V_per_m2": -11.2, "asymmetry": 0.32}, "Ge": {"Vzz_1e21_V_per_m2": 6.32, "asymmetry": 0.94, "isotope": "73Ge", "quadrupole_coupling_size_MHz": 29.9, "highest_NQR_line_MHz": 4.61}, "Se": {"Vzz_1e21_V_per_m2": 35.8, "asymmetry": 0.23}, "S1": {"Vzz_1e21_V_per_m2": 14.2, "asymmetry": 0.11, "isotope": "33S", "quadrupole_coupling_size_MHz": 23.9, "highest_NQR_line_MHz": 12.0}, "S2": {"Vzz_1e21_V_per_m2": -14.4, "asymmetry": 0.6, "isotope": "33S", "quadrupole_coupling_size_MHz": 24.1, "highest_NQR_line_MHz": 12.8}}}, "ground_state": {"method": "r²SCAN+rVV10", "program": "dft", "energy_above_hull_meV_per_atom": 10, "magnetic_order": "none"}, "notes_on_the_results": {"notes": ["Where the asymmetry is near 1, Vzz's sign and axis say little."]}, "run_times": {"this_property": ["r²SCAN+rVV10 single point with electric field gradients (12 atoms, 120 k-points): 9 s on 16 vCPUs (AMD EPYC)."]}}